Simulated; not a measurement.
{"formula": "La2Ti2O7", "space_group": "Cmc2_1", "property": "band gap", "method": {"name": "HSE06, without phonons or spin–orbit coupling, but for the values that name the coupling", "program": "dft", "known_error": "In our tests on 35 oxides of early transition metals to which it gave over 4 eV, HSE06's gap was always wider than the measured one, mostly an edge of absorption, by 1.0 eV on average."}, "notes": ["HSE06's band edges were sought on its k-mesh, at points where the ground state's bands lie at or near their edges, and where its own levels pointed to a narrower gap. So a place that symmetry doesn't fix is usually taken from those bands, and is only rough.", "Coordinates of k are in the reciprocal axes of the conventional cell.", "The remaining notes are on the crystal's structure and ground state.", "A real form can lie above another if it is made at high pressure or temperature. DFT can also misrank two forms, as r²SCAN puts rutile above anatase, and hcp Co above bcc."], "caution": "The crystal's structure or ground state is in some doubt; see the notes after the results.", "structure": {"cell": {"a": 3.907, "b": 25.595, "c": 5.585}, "sites": [["La", "4a", 0, 0.0524, 0], ["La", "4a", 0, 0.2021, 0.4172], ["Ti", "4a", 0, 0.337, 0.4585], ["Ti", "4a", 0, 0.4391, 0.9979], ["O", "4a", 0, 0.0497, 0.5286], ["O", "4a", 0, 0.1535, 1.0008], ["O", "4a", 0, 0.2805, 0.6737], ["O", "4a", 0, 0.2977, 0.1939], ["O", "4a", 0, 0.3829, 0.8103], ["O", "4a", 0, 0.4078, 0.3178], ["O", "4a", 0, 0.4889, 0.7387]], "relaxed_in": "r²SCAN", "starting_structure": "a measured one from the Crystallography Open Database"}, "values": {"band_gap_eV": 4.45, "gap_type": "indirect", "valence_top_at": "near k = (0.5, 0, 0.33)", "conduction_bottom_at": "Γ", "least_direct_gap_eV": 4.62, "least_direct_gap_at": "Γ", "band_gap_with_spin_orbit_eV": 4.44}, "measured": ["Measured on La2Ti2O7 (monoclinic perovskite, P21): band gap 3.8 eV.", "Measured on La2Ti2O7 (P21): optical gap 4.0 eV."], "ground_state": {"method": "r²SCAN", "program": "dft", "energy_above_hull_meV_per_atom": 6, "band_gap_eV": 3.3, "magnetic_order": "none"}, "notes_on_the_results": {"notes": ["The gap with spin–orbit coupling is HSE06's, less the 0.01 eV that the coupling takes from the gap in r²SCAN on this structure.", "The remaining notes are on the crystal's structure and ground state.", "The crystal lies 6 meV per atom above another structure of this formula, a measured one (COD 1001022) in space group P2_1."]}, "run_times": {"this_property": ["HSE06 single point with band energies (22 atoms, 36 k-points, bands at 2 k-points): 80 s on 16 vCPUs (AMD EPYC).", "r²SCAN+SOC single point with band energies (22 atoms, 40 k-points, with a search for the band edges): 7.3 min on 16 vCPUs (AMD EPYC).", "Together these used 2.3 vCPU-hours.", "Of these, the runs added for a study of the band edges with spin–orbit coupling used 2.0 vCPU-hours."]}}